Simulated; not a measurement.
{"formula": "CoGaRhS4", "space_group": "P4_122", "property": "plasma frequency and Fermi velocity", "method": {"name": "r²SCAN", "program": "The DFT code and BoltzTraP2 26.3.1", "known_error": "In our tests on 28 metals, its plasma frequencies missed the measured ones by 13% in the median and were mostly too high, most of all in the magnets Fe and FeSn, at 1.7 and 2.6 times the measured."}, "notes": ["BoltzTraP2 interpolated the bands from 126 irreducible k-points. The sums over the Fermi surface are at 300 K, without spin–orbit coupling. The plasma frequency is Drude's, unscreened. All electrons are taken to have one mean free path λ, which isn't calculated. Correlations that make electrons heavier are left out.", "These are the figures of the magnetic order that is given, and can change much with that order.", "The remaining notes are on the crystal's structure and ground state.", "Without a U, r²SCAN can turn an insulating sulfide or selenide with moments into a metal, as r²SCAN did GaV₄S₈ in our tests, though most such metals had no gap in HSE06 either.", "r²SCAN can give a metal moments that are too large, or that the real one lacks, and can choose the wrong order."], "structure": {"cell": {"a": 6.936, "c": 9.875}, "sites": [["Co", "4a", 0, 0.2473, 0], ["Ga", "4c", 0.2501, 0.2501, 0.375], ["Rh", "4b", 0.5, 0.2457, 0], ["S", "8d", 0.0199, 0.244, 0.7645], ["S", "8d", 0.2441, 0.4721, 0.9895]], "relaxed_in": "r²SCAN", "starting_structure": "a calculated one from the Open Quantum Materials Database"}, "values": {"plasma_frequency_eV": 1.68, "rms_fermi_velocity_1e5_m_per_s": 2.6, "resistivity_times_mean_free_path_1e-16_ohm_m2": 50.1, "lowest_plasma_frequency_eV": 1.63, "highest_plasma_frequency_eV": 1.7, "resistivity_times_mean_free_path_along_best_axis_1e-16_ohm_m2": 46.5, "resistivity_times_mean_free_path_along_worst_axis_1e-16_ohm_m2": 59.5, "spin_polarisation_of_current_percent": 100}, "ground_state": {"method": "r²SCAN", "program": "dft", "energy_above_hull_meV_per_atom": 58, "magnetic_order": "ferromagnetic"}, "notes_on_the_results": {"notes": ["The plasma frequency is 1.70 eV in the ab plane and 1.63 along c, with a root mean square of 1.68.", "The resistivity times λ is 46.5 × 10⁻¹⁶ Ω m² in the ab plane and 59.5 along c, with a harmonic mean of 50.1.", "The mean plasma frequency is 1.68 eV for the majority spin and 0.01 eV for the minority spin, which add in squares. In these sums the two spins have 0.27 and 0.00 states per eV and atom. With one relaxation time, the current's spin polarisation is 100%, in favour of the majority spin."]}, "run_times": {"this_property": ["r²SCAN single point with band energies, 5 runs (28 atoms, 245 k-points, spin-polarised): from 58 s (bands at 60 k-points) to 5.3 min (bands at 320 k-points) on 16 vCPUs, summing to 15 min.", "BoltzTraP2, band interpolation and Boltzmann transport, 3 runs (28 atoms, 14 bands): from 2 s (24 irreducible k-points) to 3 s (126 irreducible k-points) on 4 vCPUs (AMD EPYC), summing to 7 s.", "Together these used 3.9 vCPU-hours."]}}